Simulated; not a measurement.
{"subject": "a clean grain boundary", "material": "Ir (fcc)", "boundary": "Σ13 (001) twist boundary", "method": "Plane-wave PAW DFT in our DFT code, at 0 K, without vibrations or spin–orbit coupling. The cell is a periodic bicrystal of 195 atoms, with two equivalent boundaries about 15 Å apart. r²SCAN relaxed its atoms (to 0.01 eV/Å, from a shaken start in place of the program's test for saddles) and its third vector, with the other two held at r²SCAN's bulk lattice. The boundary's energy is the bicrystal's excess over the perfect crystal, on the same k-points in the plane. The work of separation is the energy to part one boundary into two faces in the same repeat, so it has no plastic work and no larger reconstruction. The faces are as the cut leaves them, and may keep part of the boundary. r²SCAN relaxed the faces on a coarser mesh, and their energy is on the bicrystal's. The values in PBEsol and RPBE are single points on r²SCAN's structures, scaled evenly to each method's own bulk volume. The bicrystal's mesh has 50 k-points, a Gaussian smearing of 0.15 eV is extrapolated to none, and the smooth cutoff's middle is 570 eV in r²SCAN, 450 eV in PBEsol and 450 eV in RPBE. The search for lower electronic states was on for these energies.", "search": "Potentials only proposed the structures. 1,811 trials, many with annealing, varied the grains' slide and the boundary's number of atoms, in one coincidence cell alone. Most ran on the learned potential NEP89, and the learned potential PET-MAD ranked the best. The first two searches, which were independent, ended on the same energy. r²SCAN relaxed 4 candidates, and this is the lowest that ended soundly, or the simplest within 0.003 J/m² plus 0.7% of it. The cut is the weakest that the potential found among 113 flat and wavy ones, with the two weakest compared in r²SCAN.", "lab_check": "This sort missed its lab check, of clean boundaries in metals. The median of three of our higher-energy boundaries stood for a polycrystal. The energies were measured hot, and ours are at 0 K. Works of separation are unchecked.", "our_tests": "These are of samples from all our crystals. Of 62 boundaries searched again, about three times as long and from other seeds, 4 fell by 3 to 5% in energy and no other by over 1%. In 30, grains 1.7 times as thick changed the energy by 1.3% on average (at most 6.5%), and the excess volume by 0.03 Å (10% of its mean). Relaxing 13 again, with no symmetry and the program's own tolerances and test for saddles, left 12 within 0.5%, while one grain of the other transformed. On six, VASP's r²SCAN was within 3% of our DFT code's in the work of separation, and in the energy within 4%, or 0.003 J/m² for a twin of 0.02.", "geometry": {"disorientation_deg": 22.6, "lower_grain's_directions": {"x": "[510]", "y": "[-150]"}, "r²SCAN_lattice_constants_A": [3.845, 3.845, 3.845], "in_series": ["twist on (001), at 22.6° (the twist angle)"]}, "boundary_energy_J_m2": {"r²SCAN": 1.387, "PBEsol": 1.518, "RPBE": 1.276}, "work_of_separation_J_m2": {"r²SCAN": 4.94, "PBEsol": 5.12, "RPBE": 4.02}, "agreement": "The methods agree on the sign of the boundary's energy, and span 17% of r²SCAN's value. The methods agree on the sign of the work of separation, and span 22% of r²SCAN's value.", "r²SCAN_plain_faces": {"about": "r²SCAN relaxed the perfect crystal's slab, 14 Å thick or more and in its smallest repeat, at the flat cut on this plane that the potential found weakest. Where the grains' planes differ, it's the mean of their two slabs. The work to those faces is the work of that cleaving less the boundary's energy.", "work_of_cleaving_the_perfect_crystal_J_m2": 6.34, "work_of_separation_to_those_faces_J_m2": 4.96}, "r²SCAN_form": {"about": "A bond joins atoms within 3.28 Å. An atom is disturbed if its nearest shells, of twelve or more atoms, lie, as a root mean square, over a tenth of the shortest bond from their places in either grain. A hole's radius is the distance from its middle to the nearest nucleus. Counts are for one boundary.", "excess_volume_A3_per_A2": 0.26, "repeat_in_coincidence_cells": 1, "repeat's_area_A2": 96.1, "the_boundary's_plane_is": "no mirror or glide plane", "disturbed_atoms_per_nm2": 27.1, "net_bonds_missing_per_nm2": 20.8, "bonds_cut_in_separation_per_nm2": 33.3, "shortest_distances_A": {"bicrystal": {"Ir–Ir": 2.47}, "bulk": {"Ir–Ir": 2.72}}, "roomiest_hole's_radius_A": {"bicrystal": 2.1, "bulk": 1.92}}, "r²SCAN_sites": {"about": "The 4 most disturbed of the boundary's unlike sites, and then the bulk's.", "columns": ["element", "height_over_the_boundary_A", "in_each_repeat", "bonds", "shortest_bond_A", "mean_bond_A", "voronoi_volume_A3", "bader_charge_e"], "rows": [["Ir", 1.2, 8, 10, 2.47, 2.71, 15.3, -0.02], ["Ir", 1.13, 8, 10, 2.56, 2.69, 15.2, -0.01], ["Ir", 1.1, 8, 11, 2.56, 2.74, 15.1, 0.0], ["Ir", 0.88, 2, 12, 2.75, 2.79, 15.4, -0.03], ["Ir", "bulk", null, 12, 2.72, 2.72, 14.2, 0.0]]}, "r²SCAN_other_forms": [{"repeat_in_coincidence_cells": 1, "boundary_energy_J_m2": 1.538, "excess_volume_A3_per_A2": 0.25}, {"repeat_in_coincidence_cells": 1, "boundary_energy_J_m2": 1.585, "excess_volume_A3_per_A2": 0.36}], "r²SCAN_structure": {"about": "The relaxed bicrystal, in Cartesian Å. One boundary lies at z = 14.68, and the other at about -1.", "cell": [[9.803, 0.0, 0.0], [0.0, 9.803, 0.0], [-1.88, -1.891, 29.351]], "atoms": ["Ir 0.22 5.84 0.13", "Ir 8.48 8.07 0.13", "Ir 2.45 7.39 0.14", "Ir 0.91 9.62 0.14", "Ir 7.01 0.54 0.16", "Ir 3.93 5.11 0.17", "Ir 3.18 1.29 0.17", "Ir 7.75 4.37 0.17", "Ir 4.73 8.87 0.24", "Ir 6.20 6.59 0.24", "Ir 9.23 2.09 0.24", "Ir 1.71 3.57 0.24", "Ir 3.61 3.20 2.03", "Ir 5.09 0.97 2.03", "Ir 5.84 4.69 2.03", "Ir 7.33 2.45 2.03", "Ir 0.57 7.73 2.04", "Ir 4.32 6.97 2.04", "Ir 6.62 8.49 2.04", "Ir 9.61 3.98 2.04", "Ir 1.32 1.68 2.04", "Ir 2.81 9.24 2.05", "Ir 8.12 6.22 2.05", "Ir 2.07 5.48 2.05", "Ir 8.86 0.17 2.05", "Ir 4.69 8.86 3.96", "Ir 6.24 6.60 3.96", "Ir 1.70 3.60 3.96", "Ir 9.24 2.06 3.96", "Ir 3.21 1.34 3.97", "Ir 6.96 0.57 3.98", "Ir 3.97 5.09 3.97", "Ir 7.72 4.32 3.97", "Ir 8.49 8.12 3.98", "Ir 0.18 5.85 3.99", "Ir 0.96 -0.20 3.99", "Ir 2.44 7.34 3.99", "Ir 5.47 2.83 3.99", "Ir 4.34 6.98 5.88", "Ir -0.18 3.96 5.89", "Ir 1.32 1.70 5.89", "Ir 6.60 8.48 5.89", "Ir 8.86 0.19 5.90", "Ir 7.35 2.45 5.90", "Ir 2.07 5.47 5.90", "Ir 2.83 9.24 5.90", "Ir 5.84 4.71 5.90", "Ir 8.11 6.22 5.90", "Ir 5.09 0.94 5.90", "Ir 3.58 3.20 5.90", "Ir 0.57 7.73 5.91", "Ir 9.24 2.07 7.80", "Ir 4.71 8.86 7.81", "Ir 6.22 6.60 7.81", "Ir 1.70 3.58 7.81", "Ir 3.96 5.09 7.81", "Ir 7.73 4.34 7.82", "Ir 6.97 0.56 7.82", "Ir 2.45 7.35 7.82", "Ir 0.95 -0.19 7.82", "Ir 3.21 1.32 7.83", "Ir 8.48 8.10 7.83", "Ir 0.18 5.85 7.83", "Ir 5.46 2.83 7.83", "Ir 4.34 6.98 9.72", "Ir 7.36 2.46 9.73", "Ir 8.85 0.20 9.73", "Ir -0.18 3.95 9.73", "Ir 1.31 1.69 9.73", "Ir 2.84 -0.57 9.74", "Ir 5.83 4.72 9.74", "Ir 2.08 5.48 9.74", "Ir 6.60 8.47 9.74", "Ir 0.57 7.75 9.75", "Ir 5.11 0.94 9.75", "Ir 3.57 3.20 9.76", "Ir 8.10 6.20 9.75", "Ir 7.73 4.32 11.67", "Ir 0.94 -0.17 11.66", "Ir 6.99 0.57 11.67", "Ir 1.68 3.58 11.67", "Ir 8.48 8.13 11.67", "Ir 0.19 5.82 11.67", "Ir 3.18 1.31 11.67", "Ir 5.49 2.83 11.67", "Ir -0.57 2.07 11.68", "Ir 2.48 7.35 11.69", "Ir 6.19 6.60 11.69", "Ir 4.71 8.83 11.69", "Ir 3.96 5.12 11.69", "Ir 3.60 3.22 13.47", "Ir 0.58 7.71 13.47", "Ir 8.09 6.24 13.47", "Ir 5.07 0.93 13.48", "Ir 5.88 4.69 13.55", "Ir 2.05 5.44 13.55", "Ir 6.62 8.52 13.55", "Ir 2.80 -0.54 13.55", "Ir 8.89 0.19 13.58", "Ir 7.35 2.42 13.58", "Ir 1.32 1.73 13.58", "Ir -0.22 3.96 13.58", "Ir 4.34 6.97 13.79", "Ir -0.56 2.07 15.56", "Ir 6.22 7.31 15.77", "Ir 4.00 -0.95 15.77", "Ir 2.45 6.63 15.77", "Ir 4.68 5.09 15.77", "Ir 7.70 -0.21 15.80", "Ir 0.98 4.36 15.80", "Ir 6.96 3.61 15.80", "Ir 1.72 0.53 15.80", "Ir 8.50 5.83 15.87", "Ir 0.17 8.11 15.88", "Ir 3.20 2.81 15.88", "Ir 5.48 1.33 15.88", "Ir -0.19 0.21 17.66", "Ir 7.38 1.69 17.66", "Ir 1.29 2.45 17.67", "Ir -0.94 3.93 17.67", "Ir 4.34 6.97 17.68", "Ir 8.09 7.73 17.68", "Ir 5.10 3.22 17.68", "Ir 0.59 6.21 17.68", "Ir 3.58 0.92 17.68", "Ir 2.83 4.73 17.69", "Ir 2.09 8.48 17.69", "Ir 6.58 5.47 17.69", "Ir 5.85 -0.59 17.69", "Ir 8.47 5.84 19.59", "Ir 3.21 2.84 19.59", "Ir 5.47 1.30 19.59", "Ir 0.21 8.10 19.59", "Ir 1.69 0.58 19.61", "Ir 6.98 3.56 19.61", "Ir 0.93 4.33 19.61", "Ir 7.74 -0.19 19.61", "Ir 3.95 -0.96 19.62", "Ir 6.21 7.36 19.62", "Ir 2.46 6.58 19.62", "Ir 4.73 5.10 19.62", "Ir -0.56 2.07 19.63", "Ir 3.59 0.94 21.51", "Ir 8.11 7.72 21.52", "Ir 0.57 6.22 21.52", "Ir 5.09 3.20 21.52", "Ir 6.60 5.46 21.53", "Ir 2.07 -1.32 21.53", "Ir 5.85 -0.57 21.53", "Ir -0.94 3.96 21.53", "Ir 1.32 2.45 21.53", "Ir 2.83 4.71 21.54", "Ir 7.36 1.69 21.54", "Ir -0.19 0.19 21.54", "Ir 4.34 6.97 21.56", "Ir -1.32 5.84 23.44", "Ir 5.46 1.33 23.44", "Ir 3.20 2.82 23.44", "Ir 1.71 0.55 23.44", "Ir 3.97 -0.93 23.45", "Ir 0.18 8.10 23.45", "Ir 6.99 3.58 23.46", "Ir 0.94 4.35 23.46", "Ir 6.23 7.34 23.46", "Ir 7.72 -0.19 23.47", "Ir 4.72 5.07 23.47", "Ir 2.45 6.61 23.47", "Ir -0.55 2.07 23.48", "Ir 5.83 -0.57 25.38", "Ir 2.08 -1.30 25.38", "Ir 5.09 3.19 25.38", "Ir 1.34 2.44 25.38", "Ir 4.34 6.99 25.38", "Ir 2.82 4.69 25.38", "Ir 7.34 1.70 25.38", "Ir -0.17 0.18 25.38", "Ir 3.59 0.94 25.39", "Ir 6.63 5.46 25.40", "Ir -0.94 3.98 25.40", "Ir 0.54 6.22 25.40", "Ir 8.11 7.70 25.40", "Ir 2.44 6.58 27.19", "Ir 7.75 -0.20 27.19", "Ir 4.73 5.10 27.19", "Ir -0.58 2.08 27.19", "Ir 6.20 7.38 27.26", "Ir 6.94 3.56 27.26", "Ir 0.97 4.30 27.26", "Ir 0.22 -1.68 27.26", "Ir 3.93 -0.95 27.29", "Ir 5.47 1.28 27.29", "Ir 3.24 2.82 27.29", "Ir 1.70 0.60 27.30", "Ir -1.32 5.84 27.51", "Ir 3.59 0.94 29.27"]}, "run_times": ["search for the boundary's low forms, on the learned potential NEP89 (in LAMMPS) and the learned potential PET-MAD, 2 runs: 670 to 761 s each on 16 vCPUs (AMD EPYC).", "r²SCAN relaxation of the bulk, in our DFT code (1 atoms): 14 s on 16 vCPUs (AMD EPYC).", "r²SCAN relaxation of one form of the boundary, with single points of it and of the perfect crystal, in our DFT code, 4 runs (182 to 195 atoms): 1,280 to 1,661 s each on 32 vCPUs (AMD EPYC, Intel Xeon).", "r²SCAN single points of the bicrystal and the perfect crystal, in our DFT code, in which at least one calculation stopped for want of memory: 540 s on 32 vCPUs (AMD EPYC).", "r²SCAN single points of the bicrystal and the perfect crystal, in our DFT code, 3 runs (182 to 195 atoms): 180 to 372 s each on one H100.", "search for the weakest cut, on the learned potential PET-MAD (195 atoms): 161 s on 16 vCPUs (Intel Xeon).", "r²SCAN relaxation and single point of the cleaved cell, in our DFT code (195 atoms): 4,404 s on 32 vCPUs (AMD EPYC 9755).", "r²SCAN relaxation and single point of the cleaved cell, in our DFT code, in which at least one calculation stopped for want of memory (195 atoms): 5,568 s on 32 vCPUs (Intel Xeon).", "r²SCAN relaxation and single point of the cleaved cell, in our DFT code (195 atoms): 282 s on one H100.", "PBEsol relaxation of the bulk, in our DFT code (1 atoms): 16 s on 16 vCPUs (AMD EPYC).", "PBEsol single points of the bicrystal and the perfect crystal, in our DFT code (195 atoms): 130 s on one H100.", "PBEsol single point of the cleaved cell, in our DFT code (195 atoms): 88 s on one H100.", "RPBE relaxation of the bulk, in our DFT code (1 atoms): 12 s on 16 vCPUs (AMD EPYC).", "RPBE single points of the bicrystal and the perfect crystal, in our DFT code (195 atoms): 77 s on one H100.", "RPBE single point of the cleaved cell, in our DFT code (195 atoms): 56 s on one H100.", "search for the perfect crystal's weakest flat cut, on the learned potential PET-MAD (8 atoms): 25 s on 8 vCPUs (AMD EPYC).", "r²SCAN relaxation and single point of the cleaved cell, in our DFT code (8 atoms): 313 s on 8 vCPUs (Intel Xeon)."]}